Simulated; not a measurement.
{"formula": "NiSbF", "space_group": "Pmn2_1", "property": "Bader charges", "method": {"name": "r²SCAN, with Bader's analysis of the density", "program": "our DFT code", "known_error": "In our tests on over 100 crystals, our DFT code's and VASP's mean charges of an element differed by 0.01 e in the median, and by about 0.3 e at most, in perchlorates, where our DFT code's match a calculation with all the electrons."}, "notes": ["A Bader charge is not an oxidation state: in a salt it's usually smaller, and in an alloy it also counts how the atoms share the space.", "Our own script averages the atoms' charges, and gives any maximum of the density on a bond between two like atoms of a non-metal or metalloid to those atoms.", "Electrons between the atoms, as in an electride, count as an atom's unless the density has a maximum there.", "The values leave out spin–orbit coupling.", "The remaining notes are on the crystal's structure and ground state.", "Without a U, r²SCAN can turn an insulating oxide or halide with moments into a metal.", "r²SCAN can give a metal moments that are too large, or that the real one lacks, and can choose the wrong order."], "caution": "The crystal's structure or ground state is in some doubt; see the notes after the results.", "values": {"mean_charges_e": {"Ni": 0.7, "Sb": 0.07, "F": -0.77}, "mean_basin_volumes_Å3": {"Ni": 12.0, "Sb": 25.6, "F": 13.1}}, "structure": {"cell": {"a": 3.547, "b": 6.05, "c": 4.73}, "sites": [["Ni", "2a", 0, 0.1865, 0], ["Sb", "2a", 0, 0.5724, 0.2392], ["F", "2a", 0, -0.054, 0.7081]], "relaxed_in": "r²SCAN", "starting_structure": "a calculated one from the Open Quantum Materials Database"}, "ground_state": {"method": "r²SCAN", "program": "our DFT code", "energy_above_hull_meV_per_atom": 446, "magnetic_order": "antiferromagnetic"}, "notes_on_the_results": {"notes": ["The remaining notes are on the crystal's structure and ground state.", "The crystal's relaxation moved far from the starting structure."]}, "run_times": {"this_property": ["Our DFT code, r²SCAN single point with Bader charges (6 atoms, 840 k-points, spin-polarised): 60 s on 16 vCPUs (AMD EPYC)."]}}